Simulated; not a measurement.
{"formula": "MoCo2Ir", "space_group": "Cmcm", "property": "plasma frequency and Fermi velocity", "method": {"name": "r²SCAN", "program": "The DFT code and BoltzTraP2 26.3.1", "known_error": "In our tests on 28 metals, its plasma frequencies missed the measured ones by 13% in the median and were mostly too high, most of all in the magnets Fe and FeSn, at 1.7 and 2.6 times the measured."}, "notes": ["BoltzTraP2 interpolated the bands from 1215 irreducible k-points. The sums over the Fermi surface are at 300 K, without spin–orbit coupling. The plasma frequency is Drude's, unscreened. All electrons are taken to have one mean free path λ, which isn't calculated. Correlations that make electrons heavier are left out.", "These are the figures of the magnetic order that is given, and can change much with that order.", "The remaining notes are on the crystal's structure and ground state.", "r²SCAN puts the magnetic metals Cr, Fe and Co too low in energy beside many of their compounds, so one that has been made can seem unstable, most of all where that element is among its competing phases.", "r²SCAN can give a metal moments that are too large, or that the real one lacks, and can choose the wrong order."], "values": {"plasma_frequency_eV": 2.89, "rms_fermi_velocity_1e5_m_per_s": 2.83, "resistivity_times_mean_free_path_1e-16_ohm_m2": 19.1, "lowest_plasma_frequency_eV": 2.8, "highest_plasma_frequency_eV": 3.04, "resistivity_times_mean_free_path_along_best_axis_1e-16_ohm_m2": 16.2, "resistivity_times_mean_free_path_along_worst_axis_1e-16_ohm_m2": 21.3}, "structure": {"cell": {"a": 5.336, "b": 8.961, "c": 4.216}, "sites": [["Mo", "4c", 0, 0.1633, 0.25], ["Co", "8g", 0.2454, 0.9212, 0.25], ["Ir", "4c", 0, 0.6621, 0.25]], "relaxed_in": "r²SCAN", "starting_structure": "a calculated one from the Open Quantum Materials Database"}, "ground_state": {"method": "r²SCAN", "program": "dft", "energy_above_hull_meV_per_atom": 84, "magnetic_order": "antiferromagnetic"}, "notes_on_the_results": {"notes": ["The plasma frequency is 3.04 eV along c, 2.82 along b and 2.80 along a, with a root mean square of 2.89. On their own k-mesh, these sums have 0.50 states per eV and atom at the Fermi level.", "The resistivity times λ is 16.2 × 10⁻¹⁶ Ω m² along c, 20.7 along a and 21.3 along b, with a harmonic mean of 19.1."]}, "run_times": {"this_property": ["r²SCAN single point with band energies, 11 runs (16 atoms, 432 k-points, spin-polarised): from 22 s (bands at 80 k-points) to 75 s (bands at 320 k-points) on 16 vCPUs (AMD EPYC), summing to 9.6 min.", "BoltzTraP2, band interpolation and Boltzmann transport, 4 runs (16 atoms): from 5 s (24 bands, 180 irreducible k-points) to 13 s (24 bands, 1,215 irreducible k-points) on 4 vCPUs (Intel Xeon), summing to 30 s.", "Together these used 2.6 vCPU-hours."]}}